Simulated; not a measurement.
{"property": "adsorption energy", "adsorbate": "H2O", "adsorbate_name": "water", "adsorbate_formula": "H2O", "surface": "bare Ru(0001)", "series": ["Adsorption of the hydrides of C, N, O and F on bare Ru(0001), changing the element", "Adsorption of the hydrides of group 16 on bare Ru(0001), changing the element", "Adsorption of water and the alcohols, ROH, on bare Ru(0001), changing the group R", "Adsorption of oxidants on bare Ru(0001), changing the oxidant", "Adsorption of H2O on the close-packed faces of bare metals, changing the metal", "Adsorption of H2O on the metals, nitrides and oxides that meet in selective deposition, changing the surface", "Adsorption of H2O on Ru(0001), changing how the surface is ended"], "definition": "The energy of the slab with one adsorbate, less those of the relaxed clean slab and the free adsorbate, so that a negative one means binding. It has no zero-point, thermal or spin–orbit term.", "method": "Plane-wave PAW DFT, with a dipole correction and Gaussian smearing of 0.2 eV, extrapolated to none. r²SCAN+rVV10 relaxed the slabs at a cutoff of 570 eV with a shifted 2×2 mesh, and their energies are single points with a shifted 3×3 mesh. rev-vdW-DF2, vdW-DF2 and RPBE each relaxed the lowest structure and its references again, with no search of its own (so a looser form may be lower in it) and with the slab scaled to its own lattice, at 510 eV (570 for vdW-DF2). The free adsorbate is in a box, at Γ with 0.01 eV of smearing. The DFT code's cutoffs are the middle of a smooth edge, and its single points have its search for lower electronic states. The slab's runs have no spin.", "slab": "The slab was cut from the bulk crystal, with 4 atomic layers. The lowest 2 are held at the bulk's places. Its cell has 64 Ru, and one adsorbate on one side, which is 0.99 per nm².", "search": "The learned potential PET-MAD with D3 and another learned potential proposed poses from 208 starts and 32 further moves. DFT took a few steps in 10 trials, and went on to relax 4. The search was for the whole molecule, and didn't look for its reactions, whose products may lie much lower. Starts were put in contact, so a barrier may lie between the gas and a structure here.", "known_errors": "Against 16 measured energies of NH₃ and small organic molecules on Cu, Ag, Au and Pt, r²SCAN+rVV10 failed our check. It missed them by 0.22 eV on average (31% of their mean), always binding too strongly, and changes between like cases by 0.22 eV (42%). The other methods' errors in the energies were 11% in rev-vdW-DF2, 34% in vdW-DF2 and 55% in RPBE (4 cases). Against the RPA on its own structures, on Cu, Ru, Mo and TiN, r²SCAN+rVV10 bound molecules more strongly by 0.42 eV on average (44%, in 38 cases), and atoms and radicals by 0.45 eV (12%, in 17). rev-vdW-DF2 did so by 21% and 13%. In 70 random cases, two searches that were at least as thorough as this one differed by over 0.05 eV in five (by up to 1.2 eV, or about 50%), and in a sixth only one of them found a minimum with the molecule whole. So a lower structure is missed in a few per cent or more. In 25 cases, 1.3 to 2 times the area moved the energy by 0.02 eV on average (1%), and 0.19 at most. On ten metallic faces two more held layers moved CO's and O's energies by 0.06 eV on average (2%), and by 0.13 at most.", "adsorption_energy_eV": {"r²SCAN+rVV10": -0.74, "rev-vdW-DF2": -0.61, "vdW-DF2": -0.44, "RPBE": -0.21}, "agreement": "The 4 functionals agree on the sign. They span 0.53 eV, or 72% of r²SCAN+rVV10's value.", "in_r²SCAN+rVV10": {"geometry": {"about": "A bond here is a distance within 0.4 Å of the sum of two covalent radii, or 0.3 Å with H.", "binding": "Its O is bonded to 1 Ru of the surface.", "bonds_to_the_surface": {"adsorbate O (which had bonds to 2 H) to surface Ru": {"ang": [2.26], "bond_index_ICOBI": [0.22]}}, "height_of_its_lowest_O_over_the_outermost_Ru_ang": 2.3, "its_most_changed_bonds_free_and_adsorbed_ang": {"O–H": [[0.96, 0.969], [0.96, 0.969]]}, "angles_free_and_adsorbed_deg": {"at its bonded O": [[104.4], [105.8]]}, "largest_move_in_the_slab_but_for_H_ang": {"Ru": 0.04}, "shortest_distance_to_its_periodic_images_ang": 9.24}, "parts_of_the_energy_eV": {"straining_the_slab": 0.03, "straining_the_adsorbate": 0.01, "joining_the_two_in_those_shapes": -0.78}, "rVV10's_term_within_the_whole_eV": -0.16, "bader_charges_e": {"net_on_the_adsorbate's_atoms": 0.03, "at_its_closest_bonds_before_and_after": {"adsorbate O (which had bonds to 2 H)": [-1.14, -1.16], "surface Ru": [-0.06, 0.11]}}, "dipole_of_the_free_adsorbate_debye": 1.84, "work_function_clean_and_covered_eV": [5.15, 4.62], "d_band_centre_of_the_clean_site_from_the_fermi_level_eV": {"Ru": -1.59}, "vibrations": {"about": "Harmonic and unscaled. The slab is fixed but for atoms bonded to the adsorbate (unless 6.5 or more times as heavy as their partner), so some modes are partly the slab's. The zero-point change is with all of it fixed. The adsorbed list has only modes with over 12% of their kinetic energy on the adsorbate. Modes against the surface are rough, and those under 100 cm⁻¹ aren't listed.", "free_per_cm": [3914, 3808, 1639], "adsorbed_per_cm": [3750, 3649, 1587, 541, 505, 290, 164, 101], "change_of_zero_point_energy_on_adsorption_eV": 0.07}, "structure": {"about": "In Å, from the slab's nearest atom, with z along the outward normal.", "cell_ang": [[10.788, 0.0, 0.0], [-5.394, 9.343, 0.0], [0.0, 0.0, 23.0]], "adsorbate": ["O 0.01 -0.01 2.26", "H -0.08 0.92 2.51", "H -0.82 -0.43 2.51"], "nearest_atoms_of_the_slab": ["Ru 0.00 0.00 0.00", "Ru -1.36 2.36 -0.04", "Ru -2.72 0.00 -0.04", "Ru -1.36 -2.36 -0.04", "Ru 1.36 2.36 -0.04", "Ru 1.35 -2.36 -0.04", "Ru 2.72 0.00 -0.04", "Ru -4.04 -2.33 -0.03", "Ru 0.00 4.66 -0.03", "Ru 0.00 -1.56 -2.08"]}}, "as_the_other_functionals_relaxed_it": {"rev-vdW-DF2": {"lattice_longer_by_percent": 0.5, "bond_from_its_O_to_Ru_ang": 2.28}, "vdW-DF2": {"lattice_longer_by_percent": 3.6, "bond_from_its_O_to_Ru_ang": 2.4}, "RPBE": {"lattice_longer_by_percent": 1.4, "bond_from_its_O_to_Ru_ang": 2.4}}, "orbital_levels_from_the_vacuum_eV": {"about": "An empty level within 1.2 eV of the vacuum is left out.", "r²SCAN+rVV10": {"free_adsorbate": {"highest_filled": -7.59}}}, "runs_below": "They are those on the slab with its adsorbate, and any that ran out of memory. The references' had like inputs, and are left out with their warnings. The first steps were stopped after six on purpose, which the DFT code can call a failure.", "run_times": ["relaxations with a learned potential, and not DFT, 2 runs (67 atoms): 1 to 10 s each on one shared H100.", "anneals by molecular dynamics, and relaxations with a learned potential, and not DFT (67 atoms): 30 s on one shared H100.", "search for poses with the learned potential PET-MAD-S 1.6.0 and D3 (67 atoms): 548 s on 16 vCPUs (AMD EPYC).", "r²SCAN+rVV10 first steps from several poses in the DFT code, 3 runs (67 atoms): 258 to 586 s each on 8 vCPUs (AMD EPYC).", "r²SCAN+rVV10 relaxation, 3 runs (67 atoms): 148 to 209 s each on 8 vCPUs (AMD EPYC).", "r²SCAN+rVV10 forces at displaced structures, for vibrations, in the DFT code (67 atoms): 943 s on 8 vCPUs (AMD EPYC).", "r²SCAN+rVV10 single point (67 atoms): 386 s on 8 vCPUs (AMD EPYC).", "rev-vdW-DF2 relaxation (67 atoms): 89 s on 8 vCPUs (AMD EPYC).", "rev-vdW-DF2 single point (67 atoms): 62 s on 8 vCPUs (AMD EPYC).", "vdW-DF2 relaxation (67 atoms): 319 s on 8 vCPUs (AMD EPYC).", "vdW-DF2 single point (67 atoms): 83 s on 8 vCPUs (AMD EPYC).", "RPBE relaxation (67 atoms): 120 s on 8 vCPUs (AMD EPYC).", "RPBE single point (67 atoms): 62 s on 8 vCPUs (AMD EPYC)."]}